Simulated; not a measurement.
{"material": "amorphous Ge₃₂Te₆₀Se₈", "nominal_atomic_percent": {"Ge": 32.0, "Se": 8.0, "Te": 60.0}, "how_its_cells_were_made": "A learned potential (a NEP) cooled 6 melts of about 100 atoms (starting temperature 1200 K) at 0.7 K/ps, under 0.3 GPa, and another, PET-MAD, annealed them. VASP, in r²SCAN+rVV10 without spin, then relaxed each glass's atoms and volume at 0 K. The melts were cooled under a load, which was chosen to bring six trial glasses near their measured densities. So fast a quench leaves more disorder than a real glass has, and the composition may really crystallise or unmix.", "cell": "Number 2 of 6. One cell's values scatter about the glass's.", "atoms_in_the_cell": {"Ge": 32, "Se": 8, "Te": 60}, "structure": {"method": "A learned potential's quench, last relaxed in r²SCAN+rVV10 by our DFT code.", "cubic_cell_side_angstrom": 14.845, "positions_angstrom": {"Ge": [[11.09, 5.96, 10.72], [2.92, 13.31, 10.81], [8.53, 2.99, 12.44], [3.94, 11.43, 3.58], [6.37, 8.27, 3.3], [12.52, 12.23, 0.87], [11.68, 9.29, 7.95], [12.58, 3.25, 8.17], [4.17, 8.2, 9.47], [7.29, 13.7, 5.03], [9.56, 1.43, 6.88], [2.23, 14.58, 2.91], [1.99, 2.85, 3.82], [13.1, 9.27, 9.98], [6.8, 5.99, 2.34], [4.47, 7.28, 6.19], [13.08, 1.69, 14.13], [10.26, 14.8, 0.72], [12.87, 7.67, 4.53], [10.65, 12.76, 6.78], [3.29, 4.7, 2.68], [13.68, 13.34, 9.13], [14.65, 1.94, 8.58], [2.72, 14.78, 6.78], [2.67, 5.36, 14.3], [6.28, 5.49, 14.72], [10.12, 4.62, 0.45], [10.67, 11.84, 11.97], [10.03, 7.99, 1.44], [7.17, 10.53, 6.99], [7.04, 9.29, 14.37], [5.43, 11.23, 11.46]], "Se": [[3.61, 1.06, 4.37], [4.09, 3.75, 0.59], [3.25, 11.5, 12.39], [11.12, 14.83, 5.75], [0.38, 1.25, 2.83], [11.33, 13.53, 2.47], [9.2, 5.85, 2.76], [6.06, 9.08, 10.66]], "Te": [[1.15, 10.65, 0.2], [4.45, 8.95, 14.53], [11.39, 2.27, 1.47], [9.13, 6.52, 9.15], [2.1, 7.84, 11.07], [8.95, 11.61, 5.08], [5.67, 1.81, 10.71], [7.43, 0.69, 3.22], [1.48, 12.7, 8.77], [12.32, 6.58, 0.48], [8.44, 7.2, 13.72], [0.88, 6.76, 6.93], [7.71, 14.28, 0.82], [5.17, 12.3, 5.74], [2.96, 13.96, 0.46], [9.34, 3.57, 5.5], [1.79, 3.59, 9.12], [10.81, 10.73, 14.44], [4.99, 12.2, 1.29], [12.78, 11.26, 6.58], [13.32, 5.62, 2.85], [12.15, 3.69, 5.58], [14.14, 0.64, 10.81], [14.08, 13.89, 14.46], [2.18, 0.67, 12.03], [5.36, 13.18, 9.74], [3.69, 9.64, 7.38], [10.86, 14.51, 12.92], [0.47, 2.84, 0.32], [10.52, 2.04, 9.23], [11.03, 3.87, 12.43], [0.09, 0.5, 6.47], [11.91, 8.07, 12.0], [11.57, 6.97, 6.7], [7.7, 10.12, 1.98], [3.66, 2.47, 7.47], [13.39, 11.57, 11.31], [7.47, 11.54, 13.05], [1.56, 12.36, 4.09], [7.71, 3.21, 0.13], [0.73, 4.5, 12.84], [8.29, 0.43, 11.77], [4.93, 5.91, 8.6], [13.35, 5.25, 9.66], [9.33, 9.71, 9.03], [5.51, 4.57, 4.17], [11.25, 9.42, 3.51], [0.6, 9.12, 8.83], [3.81, 8.83, 3.64], [13.86, 10.3, 2.04], [0.49, 4.22, 5.45], [7.21, 8.04, 5.8], [0.31, 8.16, 14.13], [1.74, 6.78, 1.44], [9.68, 12.69, 9.15], [7.17, 0.41, 7.11], [0.42, 8.68, 4.95], [4.77, 0.84, 13.2], [6.94, 4.31, 10.86], [4.32, 6.77, 12.75]]}}, "density": {"method": "The volume that VASP's r²SCAN+rVV10 gave after the learned potential's quench.", "known_error": "It was about 4% under the measured density in 32 chalcogenide glasses and films.", "g_per_cm3": 5.39}, "thermal_conductivity": {"method": "Calculated by the harmonic theory of Allen and Feldman, in r²SCAN+rVV10 without spin, by our plane-wave PAW DFT code. That relaxed the cell's atoms again at its volume, to 0.003 eV/Å, and found its force constants by perturbation theory, at 300 eV and Γ. They were interpolated to 4×4×4 wavevectors. The long-ranged forces of the Born charges are left out in this cell, where the filled and empty levels at that k-point, which may be a defect's, lie within 0.5 eV, and the levels there are smeared by 0.05 eV. A mode's diffusivity sums its couplings to the others by the heat flux, and we gave that sum's delta function a Gaussian's standard deviation of 0.3 meV, which is four spacings of the lower half of the modes. The modes have Bose–Einstein statistics, and the structure is frozen at every temperature. Anharmonicity, the long free paths of sound waves, any electrons' heat and a film's interfaces are left out.", "known_error": "It usually reads low, and it failed its check on changes. For about 35 chalcogenide glasses and films at room temperature, it gave a median of about 0.75 of the measured value, and 0.6 to 1.15 for eight in ten. Most bulk selenides read about 0.7, as did Ge₂Sb₂Te₅, the best-measured film, while one laboratory's films and two Te-rich glasses mostly read high. It followed the changes among bulk Ge–Ga–Se glasses, but among like tellurides it did worse than assuming none. Other temperatures are unchecked, and many such glasses soften or crystallise below 600 K.", "at_300_k_w_per_m_k": 0.143, "along_x_y_and_z_at_300_k_w_per_m_k": [0.134, 0.148, 0.145], "by_temperature_w_per_m_k": {"100 K": 0.134, "150 K": 0.139, "200 K": 0.141, "250 K": 0.142, "300 K": 0.143, "400 K": 0.143, "500 K": 0.143, "600 K": 0.143}}, "run_times": ["r²SCAN+rVV10 relaxation, perturbation theory and Allen–Feldman sums in our DFT code (100 atoms): 2,700 s on 16 vCPUs (AMD EPYC)."]}